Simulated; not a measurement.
{"formula": "Ba2MnPdO6", "space_group": "R-3m", "property": "band gap and magnetic moments under pressure", "method": {"name": "r²SCAN+U (U = 1.7 eV on Mn), from cells of slightly less and more volume with the shape and atoms relaxed, at 0 K", "program": "dft", "known_error": "In our tests of r²SCAN on nine mostly stiff crystals without moments, the gap's dE/d ln V was on average 1.0 eV from the measured one and its dE/dP 7 meV per GPa, though a soft crystal's error per GPa can be many times that, and those tests say nothing of a magnet's slopes."}, "notes": ["The remaining notes are on the crystal's structure and ground state.", "In our tests on oxides, the gap in r²SCAN with a U missed measured ones by 0.5 eV on average, and was about as often too wide as too narrow.", "r²SCAN+U can choose the wrong magnetic order, or give one to a crystal that really has none."], "caution": "Some of these results are doubtful; see the notes after them.", "values": {"gap_slope_with_pressure_meV_per_GPa": null, "gap_slope_with_log_volume_eV": null, "least_direct_gap_slope_with_log_volume_eV": null, "log_moment_slope_with_log_volume": null, "hydrostatic_bulk_modulus_GPa": null}, "structure": {"cell": {"a": 5.717, "c": 28.336}, "sites": [["Ba", "6c", 0, 0, 0.1227], ["Ba", "6c", 0, 0, 0.2902], ["Mn", "3a", 0, 0, 0], ["Mn", "3b", 0, 0, 0.5], ["Pd", "6c", 0, 0, 0.4099], ["O", "18h", 0.149, 0.851, 0.4574], ["O", "18h", 0.1569, 0.8431, 0.04]], "relaxed_in": "r²SCAN+U (U = 1.7 eV on Mn)", "starting_structure": "a calculated one from the Alexandria database"}, "ground_state": {"method": "r²SCAN+U", "program": "dft", "energy_above_hull_meV_per_atom": 52, "band_gap_eV": 0.61, "magnetic_order": "antiferromagnetic", "kind_of_order_is_decided_in_this_method": false}, "notes_on_the_results": {"notes": ["Under pressure the cell has a strain that costs next to nothing, so no slope is given.", "Its elastic constants didn't settle whether the structure is mechanically stable, and these results are for it with its symmetry kept.", "The remaining notes are on the crystal's structure and ground state.", "The magnetic order is undecided, since the lowest states are too close to rank with confidence."]}, "run_times": {"this_property": ["r²SCAN+U relaxation in a fixed cell, 5 runs (40 atoms, 80 k-points, spin-polarised): from 2.0 min (8 steps) to 2.8 min (10 steps) on 16 vCPUs (AMD EPYC), summing to 12 min."]}}